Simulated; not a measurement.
{"formula": "LiBa2AsO", "space_group": "P2_1/m", "property": "Bader charges", "method": {"name": "r²SCAN+rVV10, with Bader's analysis of the density", "program": "our DFT code", "known_error": "In our tests on over 100 crystals, our DFT code's and VASP's mean charges of an element differed by 0.01 e in the median, and by about 0.3 e at most, in perchlorates, where our DFT code's match a calculation with all the electrons."}, "notes": ["A Bader charge is not an oxidation state: in a salt it's usually smaller, and in an alloy it also counts how the atoms share the space.", "Our own script averages the atoms' charges, and gives any maximum of the density on a bond between two like atoms of a non-metal or metalloid to those atoms.", "The remaining notes are on the crystal's structure and ground state.", "The gap in r²SCAN+rVV10 is typically 20 to 30% too narrow, by our tests."], "structure": {"cell": {"a": 6.961, "b": 4.332, "c": 8.576, "beta": 107.48}, "sites": [["Li", "2e", 0.0537, 0.25, 0.2497], ["Ba", "2e", 0.6893, 0.25, 0.8867], ["Ba", "2e", 0.7151, 0.25, 0.4601], ["As", "2e", 0.1578, 0.25, 0.8002], ["O", "2e", 0.3322, 0.25, 0.3352]], "relaxed_in": "r²SCAN+rVV10", "starting_structure": "a calculated one from the Alexandria database"}, "values": {"mean_charges_e": {"Li": 0.85, "Ba": 1.35, "As": -2.03, "O": -1.53}, "mean_basin_volumes_Å3": {"Li": 3.6, "Ba": 28.0, "As": 45.1, "O": 18.7}}, "ground_state": {"method": "r²SCAN+rVV10", "program": "our DFT code", "energy_above_hull_meV_per_atom": 26, "magnetic_order": "none"}, "run_times": {"this_property": ["Our DFT code, r²SCAN+rVV10 single point with Bader charges (10 atoms, 144 k-points): 41 s on 4 vCPUs (Intel Xeon)."]}}